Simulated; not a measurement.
{"formula": "ZnRhPuO6", "space_group": "P-31c", "property": "relaxed structure and formation energy", "method": {"name": "r²SCAN", "program": "dft", "known_error": "On compounds of Pa to Cm in our tests, with or without rVV10, it missed over 50 measured formation enthalpies by 0.07 to 0.08 eV per atom and 147 volumes by 2.2% on average."}, "notes": ["A learned potential took the relaxation's first steps, and DFT finished it. No distortion of lower symmetry was looked for, except any that an order of spins or orbitals brings, so the crystal may be unstable against one.", "The values with spin–orbit coupling rest on a further run, with no atom moved and the spins started along c. All the others leave it out. With Pa to Cm we haven't tested the coupling's effect on the formation energy against measurement, and it can differ much between functionals and between programs.", "The hull is built from a list of measured and predicted phases of these elements, in the same method. Most of those were relaxed by a learned potential and then loosely by DFT, which in a few left the potential's cell as it was.", "In our tests the cohesive energies of 22 transition metals missed by 0.4 eV per atom on average, and a compound carries its elements' errors in proportion.", "In our tests the cohesive energies of Th to Cm missed by up to 1 eV per atom.", "The density takes Pu's mass number as 244.", "The formation energy is relative to hcp Zn, fcc Rh, distorted δ-Pu (not its usual form, antiferromagnetic in r²SCAN, unlike the real metal) and O₂ molecules.", "Our list of phases has no other structure of this formula, so none was compared.", "A partly filled 5f shell has several states in r²SCAN, and a calculation can end in one that is up to 0.1 eV per atom above the lowest, with another gap and another ranking of the magnetic orders.", "The moments on plutonium are the spins alone, without the orbital moment, which opposes the spin and is usually as large or larger. The real moments on plutonium, and their order, may be quite different, or they may vanish.", "Plutonium has no stable isotope, so this crystal is radioactive.", "r²SCAN can choose the wrong magnetic order, or give one to a crystal that really has none."], "caution": "Some of these results are doubtful; see the notes after them.", "values": {"formation_energy_eV_per_atom": -1.772, "energy_above_hull_meV_per_atom": 107, "cohesive_energy_eV_per_atom": 4.79, "band_gap_eV": 0.75, "gap_is_direct": false, "least_direct_gap_eV": 0.89, "density_g_per_cm3": 8.13, "volume_Å3_per_atom": 11.54, "magnetic_order": "antiferromagnetic", "kind_of_order_is_decided_in_this_method": false, "net_moment_μB_per_formula_unit": 0.0, "formation_energy_with_spin_orbit_eV_per_atom": -1.837, "band_gap_with_spin_orbit_eV": 0.69, "dimensions_of_bonding": 3, "is_polar": false, "nearest_neighbours_Å": {"Rh–O": 2.01, "Pu–O": 2.03, "Zn–O": 2.1}, "neighbours": {"Zn": "6 O at 2.10 Å [ZnO₆ octahedron]", "Rh": "6 O at 2.01 Å [RhO₆ octahedron]", "Pu": "6 O at 2.03 Å [PuO₆ octahedron, angles 86 to 93°]", "O": "1 Rh at 2.01 Å, 1 Pu at 2.03 Å and 1 Zn at 2.10 Å"}, "shortest_distances_of_other_pairs_Å": {"Rh–Pu": 2.94, "Zn–Rh": 3.74, "Zn–Pu": 3.74}, "lowest_mixture_of_other_formulas": [{"formula": "PuO2", "space_group": "Fm-3m", "share_of_atoms": 0.333, "formation_energy_eV_per_atom": -3.581, "structure_is_from": "the Materials Project"}, {"formula": "RhO2", "space_group": "P4_2/mnm", "share_of_atoms": 0.333, "formation_energy_eV_per_atom": -0.956, "structure_is_from": "the Materials Project"}, {"formula": "ZnO", "space_group": "P6_3mc", "share_of_atoms": 0.222, "formation_energy_eV_per_atom": -1.636, "structure_is_from": "the Materials Project"}, {"formula": "O2", "space_group": "C2/m", "share_of_atoms": 0.111, "formation_energy_eV_per_atom": -0.028, "structure_is_from": "the Materials Project"}], "energy_above_that_mixture_meV_per_atom": 107}, "structure": {"cell": {"a": 5.1, "c": 9.225}, "sites": [["Zn", "2b", 0, 0, 0], ["Rh", "2c", "1/3", "2/3", 0.25], ["Pu", "2d", "2/3", "1/3", 0.25], ["O", "12i", 0.0031, 0.3399, 0.1294]], "relaxed_in": "r²SCAN", "before_relaxation": {"source": "a calculated one from the Alexandria database", "space_group": "P-31c", "cell": {"a": 5.149, "c": 9.438}, "sites": [["Zn", "2b", 0, 0, 0], ["Rh", "2c", "1/3", "2/3", 0.25], ["Pu", "2d", "2/3", "1/3", 0.25], ["O", "12i", 0.0022, 0.3401, 0.1301]]}}, "notes_on_the_results": {"notes": ["Through its 6 O, Zn shares corners with 6 Rh and 6 Pu. Through its 6 O, Rh shares edges with 3 Pu, and corners with 6 Zn. Through its 6 O, Pu shares edges with 3 Rh, and corners with 6 Zn.", "The magnetic order is undecided, since the lowest states are too close to rank with confidence.", "The band gap is indirect, from a point near k = (0.34, 0.31, 0.39) to L. The least direct gap lies at a point near k = (0.39, 0.21, 0.35). r²SCAN puts the filled 5f levels of plutonium too high and the empty ones too low, so the real gap may be much wider than r²SCAN's, as it was by 1.5 to 2 eV in our tests of three dioxides. Here k is in the reciprocal axes of the conventional cell."]}, "run_times": {"relaxation_and_ground_state": ["The learned potential PET-OMat, first guess at the structure, which DFT may not use (18 atoms): 9 s on 4 vCPUs (Intel Xeon).", "r²SCAN single point, 7 runs (18 atoms): from 13 s (75 k-points, light settings) to 54 s (75 k-points, spin-polarised, light settings) on 4 vCPUs (Intel Xeon), summing to 4.6 min.", "r²SCAN single point, 12 runs (spin-polarised): from 26 s (18 atoms, 75 k-points, light settings) to 2.5 min (36 atoms, 48 k-points, light settings) on 16 vCPUs (Intel Xeon), summing to 12 min.", "r²SCAN relaxation (18 atoms, 144 k-points, spin-polarised, 5 steps): 70 s on 16 vCPUs (Intel Xeon).", "r²SCAN single point with band energies, 3 runs (18 atoms, 256 k-points, spin-polarised): from 84 s (bands at 31 k-points) to 1.9 min (bands at 73 k-points) on 16 vCPUs (Intel Xeon), summing to 4.8 min.", "r²SCAN single point with band energies (18 atoms, 75 k-points, bands at 10 k-points, spin-polarised): 2.3 min on 4 vCPUs (Intel Xeon).", "r²SCAN+SOC single point with band energies (18 atoms, 75 k-points, bands at 10 k-points): 3.2 min on 16 vCPUs (Intel Xeon).", "Together these used 6.1 vCPU-hours."]}}